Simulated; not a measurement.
{"formula": "Ca2(OH)2BrCl", "space_group": "P3m1", "property": "refractive index and optical absorption", "method": {"name": "r²SCAN by independent particles, moved to HSE06's gap, without excitons, local fields, phonons or spin–orbit coupling", "program": "dft", "known_error": "In our tests on 54 crystals with direct gaps over 1.2 eV, it missed the refractive index measured below the gap by 3% on average, while Abbe numbers were about a quarter too high, and absorption near the edge was often only half the measured."}, "notes": ["The remaining notes are on the crystal's structure and ground state.", "The gap in r²SCAN is typically 20 to 30% too narrow, by our tests."], "caution": "Some of these results are doubtful; see the notes after them.", "structure": {"cell": {"a": 3.898, "c": 10.09}, "sites": [["Ca", "1a", 0, 0, 0], ["Ca", "1b", "1/3", "2/3", 0.4823], ["O", "1c", "2/3", "1/3", 0.4199], ["O", "1c", "2/3", "1/3", 0.9367], ["H", "1c", "2/3", "1/3", 0.3241], ["H", "1c", "2/3", "1/3", 0.8408], ["Br", "1a", 0, 0, 0.6789], ["Cl", "1b", "1/3", "2/3", 0.1781]], "relaxed_in": "r²SCAN", "starting_structure": "a calculated one from the Open Quantum Materials Database"}, "values": {"refractive_index_at_long_wavelengths": 1.72, "electronic_permittivity": 2.95, "refractive_index_at_589_nm": 1.74, "refractive_index_at_589_nm_by_polarisation": {"across c": 1.74, "along c": 1.75}, "birefringence_at_long_wavelengths": 0.007, "birefringence_at_589_nm": 0.006, "abbe_number": 44, "onset_of_direct_absorption_at_1_per_μm_eV": 5.91, "onset_above_band_gap_eV": 0.11, "onset_of_direct_absorption_at_10_per_μm_eV": 6.96, "direct_absorption_at_589_nm_per_μm": 0, "efficiency_of_an_ideal_solar_cell_0.5_μm_thick_by_direct_absorption_percent": 0.0}, "ground_state": {"method": "r²SCAN", "program": "dft", "energy_above_hull_meV_per_atom": 1, "magnetic_order": "none"}, "notes_on_the_results": {"notes": ["Every transition is moved up by 0.61 eV, which makes the least direct gap 5.80 eV, as in HSE06. That is also its band gap.", "The transition across r²SCAN's least direct gap, at Γ, is allowed: its Kane energy 2|p|²/m is 2.35 eV, as a mean over polarisations (3.5 across c and 0.00 along c). That is summed over the 2 transitions within about 0.03 eV of the lowest.", "Some polarisation reaches 1 per μm at 5.85 eV, and at 7.06 eV all of them do, a spread of 1.21 eV. By axis, it is first reached at 5.85 eV across c and 7.06 eV along c.", "Up to 13 eV, the mean ε₂, smoothed by 0.1 eV, has peaks of 5.8 at 8.6 eV, 5.1 at 9.6 eV and 3.9 at 10.5 eV.", "Spin–orbit coupling, which is left out, narrows the least direct gap by 0.18 eV, and may move the onsets by as much.", "The onsets share the error of HSE06's gap. In our tests on crystals other than halides to which it gave 4 to 6 eV, HSE06 missed 14 measured band gaps by 0.4 eV on average, nearly always too narrow, and 28 edges of absorption by as much, either way."]}, "run_times": {"this_property": ["HSE06 single point with band energies (8 atoms, 50 k-points, bands at 1 k-point): 9 s on 16 vCPUs (AMD EPYC).", "r²SCAN single point with independent-particle optics (8 atoms, 144 k-points, 62 bands, k·p interpolation between the k-points): 24 s on 4 vCPUs (AMD EPYC).", "r²SCAN single point with independent-particle optics (8 atoms, 144 k-points, 1 k-point for the optics, 28 empty bands): 9 s on 4 vCPUs (AMD EPYC).", "Together these used 4.6 vCPU-minutes."]}}